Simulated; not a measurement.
{"formula": "CePu3I8", "space_group": "C2/m", "property": "orbital make-up of the electronic states", "method": {"name": "r²SCAN+rVV10, with Löwdin's projections of the states", "program": "our DFT code", "known_error": "In our tests on 61 crystals, our DFT code and VASP agreed within 0.05 eV on a centre and 1 point on a share nine times in ten, but another choice of orbitals often changes a share by 10 to 60% of itself, and typically moves a centre by 0.1 eV, or by 0.3 for an early metal's d and 0.7 for a metal's p."}, "notes": ["Our DFT code projects the states on free atoms' orbitals, made orthogonal by Löwdin's method, and our own script averages over energy, so counts and shares are approximate.", "The remaining notes are on the crystal's structure and ground state.", "r²SCAN leaves the 4f electron of trivalent Ce at the Fermi level, which can make an insulator a metal. A partly filled 4f shell has several states in r²SCAN, and a calculation can end in one that is up to 0.1 eV per atom above the lowest.", "A partly filled 5f shell has several states in r²SCAN, and a calculation can end in one that is up to 0.1 eV per atom above the lowest, with another gap and another ranking of the magnetic orders. In our tests, r²SCAN's volumes for metals with moments on plutonium ran from 6% too small to 10% too large.", "The ground state's moments on plutonium are the spins alone, without the orbital moments that spin–orbit coupling brings. The real moments on plutonium, and their order, may be quite different, and in many such metals they vanish.", "Spin–orbit coupling, which is left out, splits the 5f bands of plutonium, and DFT can miss strong correlation in them, so the real states at the Fermi level may be quite different.", "Without a U, r²SCAN+rVV10 can turn an insulating oxide or halide with moments into a metal.", "r²SCAN+rVV10 can give a metal moments that are too large, or that the real one lacks, and can choose the wrong order."], "caution": "The crystal's structure or ground state is in some doubt; see the notes after the results.", "structure": {"cell": {"a": 15.268, "b": 8.841, "c": 8.858, "beta": 125}, "sites": [["Ce", "2a", 0, 0, 0], ["Pu", "2b", 0, 0.5, 0], ["Pu", "4e", 0.25, 0.25, 0], ["I", "4i", 0.2581, 0, 0.2676], ["I", "4i", 0.245, 0, 0.7351], ["I", "8j", -0.005, 0.2529, 0.7327]], "relaxed_in": "r²SCAN+rVV10", "starting_structure": "a calculated one from the Alexandria database"}, "values": {"filled_shells": null, "shares_at_the_fermi_level_percent": null}, "ground_state": {"method": "r²SCAN+rVV10", "program": "our DFT code", "energy_above_hull_meV_per_atom": 58, "magnetic_order": "ferrimagnetic", "kind_of_order_is_decided_in_this_method": false}, "notes_on_the_results": {"notes": ["A run for this analysis departs from the ground state's: a moment differs by 2.75 μB. So one of the two isn't converged, or they are in different states. For that reason its figures, which follow, don't count as the crystal's values. Filled states per atom, of the shells that this analysis covers, with their centre, and in brackets their mean energies around the 10% and the 90% mark: Ce 5d, 1.7 electrons at −3.87 eV (−10.51 to −0.19); Ce 4f, 1.5 electrons at −0.09 eV (−1.04 to −0.01); Pu 6d, 1.8 electrons at −5.66 eV (−14.63 to −0.88); Pu 5f, 5.8 electrons at −0.71 eV (−1.49 to −0.29); I 5p, 5.1 electrons at −4.59 eV (−5.56 to −3.88). Energies are from the Fermi level, and states are counted down to −12 eV, or −17 for Ce 5d, Pu 6d and I 5p. A shell may have gaps between its marks, and a little weight in a distant band can pull either one far out. The d shells of Ce and Pu are wide enough to take in part of their neighbours' states, so their counts can be too high. In reality the 5f states of Pu are much changed by spin–orbit coupling and by correlation, which are left out, so their figures are only a rough guide.", "A run for this analysis departs from the ground state's: a moment differs by 2.75 μB. So one of the two isn't converged, or they are in different states. For that reason its figures, which follow, don't count as the crystal's values. States at the Fermi level, per eV and per atom of each element: Ce 5d 0.936, Ce 4f 4.107, Pu 6d 0.658, Pu 5f 0.374 and I 5p 0.045. So the states there are 11% Ce 5d, 47% Ce 4f, 23% Pu 6d, 13% Pu 5f, 4% I 5p and 3% in other orbitals. The d shells of Ce and Pu are wide enough to take in part of their neighbours' states, so their shares can be too high. All the states, of both spins, per eV and atom: 0.729 at the Fermi level. Below it they average 1.175 over 0.3 eV and 1.113 over 1.5 eV, and above it 0.766 and 0.953. Within 1.5 eV of the Fermi level, and averaged over about 0.1 eV, that density is highest (2.80) at −0.45 eV, and stays above half of that from −0.53 to −0.28 eV. Unaveraged, it is under 0.002, as in a gap or a very light band, from about −3.53 to −1.38 eV. In reality the 5f states of Pu are much changed by spin–orbit coupling and by correlation, which are left out, so their figures are only a rough guide.", "The remaining notes are on the crystal's structure and ground state.", "The crystal's structure is within 0.1 Å of space group R-3m.", "One structure of this formula that might lie lower, CePu₃I₈ (from Alexandria, space group C2/m, with 12 atoms in its primitive cell), went uncalculated, so the energy above the hull may be too low.", "The magnetic order is undecided, since the runs disagree on how the lowest states rank.", "An earlier run with moments ended about 23 meV per atom below the ground state that is given, in a state of the electrons that the final runs didn't find again. So the crystal's energy is probably too high by about that, and the differences between its magnetic orders are in doubt."]}, "run_times": {"this_property": ["Our DFT code, r²SCAN+rVV10 single point with density of states, with its SCF unconverged, 2 runs (12 atoms, 9×9×9 k-mesh for the density of states, spin-polarised): 5.4 min (5×5×5 k-mesh) and 8.4 min (8×8×8 k-mesh) on 16 vCPUs.", "Our DFT code, r²SCAN+rVV10 single point with density of states, 2 runs (12 atoms, 9×9×9 k-mesh for the density of states, spin-polarised): 20 min (5×5×5 k-mesh) and 62 min (8×8×8 k-mesh) on 32 vCPUs (Intel Xeon).", "Together these used 47 vCPU-hours."]}}